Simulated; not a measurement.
{"formula": "MgAg2Au3", "space_group": "Cmmm", "property": "relaxed structure and formation energy", "method": {"name": "r²SCAN", "program": "dft", "known_error": "On alloys and other crystals with few anions or none in our tests, it missed measured formation enthalpies by 0.05 eV per atom and volumes by 1.5% on average. Its competing phases and elements may have used any of our builds. Put on one zero, their energies agreed within 0.13 meV per atom in nine of ten, but about one magnetic run in fifty ended in another state."}, "notes": ["A learned potential took the relaxation's first steps, and DFT finished it. No distortion of lower symmetry was looked for, except any that an order of spins or orbitals brings, so the crystal may be unstable against one.", "The values with spin–orbit coupling rest on a further run, with no atom moved. All the others leave it out.", "The hull is built from a list of measured and predicted phases of these elements, in the same method. Most of those were relaxed by a learned potential and then loosely by DFT, which in a few left the potential's cell as it was.", "In our tests the cohesive energies of 22 transition metals missed by 0.4 eV per atom on average, and a compound carries its elements' errors in proportion.", "The states at the Fermi level are averaged over about 0.1 eV.", "A label such as Au1 counts that element's sites, in the structure's order.", "The formation energy is relative to hcp Mg, fcc Ag and fcc Au.", "Our list of phases has no other structure of this formula, so none was compared."], "structure": {"cell": {"a": 4.154, "b": 12.466, "c": 4.016}, "sites": [["Mg", "2a", 0, 0, 0], ["Ag", "4i", 0, 0.333, 0], ["Au", "2c", 0.5, 0, 0.5], ["Au", "4j", 0, 0.1637, 0.5]], "relaxed_in": "r²SCAN", "before_relaxation": {"source": "a calculated one from the Alexandria database", "space_group": "Cmmm", "cell": {"a": 4.206, "b": 12.571, "c": 4.055}, "sites": [["Mg", "2a", 0, 0, 0], ["Ag", "4i", 0, 0.3335, 0], ["Au", "2c", 0.5, 0, 0.5], ["Au", "4j", 0, 0.1638, 0.5]]}}, "values": {"formation_energy_eV_per_atom": -0.262, "energy_above_hull_meV_per_atom": 14, "cohesive_energy_eV_per_atom": 3.22, "band_gap_eV": 0.0, "states_at_fermi_level_per_eV_per_atom": 0.28, "unenhanced_sommerfeld_coefficient_mJ_per_K2_per_mol_of_atoms": 0.65, "density_g_per_cm3": 13.27, "volume_Å3_per_atom": 17.33, "magnetic_order": "none", "formation_energy_with_spin_orbit_eV_per_atom": -0.263, "band_gap_with_spin_orbit_eV": 0.0, "states_at_fermi_level_with_spin_orbit_per_eV_per_atom": 0.28, "dimensions_of_bonding": 3, "is_polar": false, "nearest_neighbours_Å": {"Mg–Au": 2.86, "Ag–Au": 2.89}, "neighbours": {"Mg": "8 Au (4 at 2.86 and 4 at 2.89 Å) and 4 Ag at 2.94 Å [cuboctahedron]", "Ag": "8 Au (6 at 2.89 and 2 at 2.91 Å), 2 Ag at 2.93 Å and 2 Mg at 2.94 Å [cuboctahedron]", "Au1": "4 Mg at 2.89 Å, 4 Ag at 2.89 Å and 4 Au at 2.91 Å [cuboctahedron]", "Au2": "2 Mg at 2.86 Å, 6 Ag (4 at 2.89 and 2 at 2.91 Å) and 4 Au (2 at 2.91 and 2 at 2.99 Å) [cuboctahedron]"}, "lowest_mixture_of_other_formulas": [{"formula": "Ag3Au", "space_group": "Pm-3m", "share_of_atoms": 0.444, "formation_energy_eV_per_atom": -0.059, "structure_is_from": "the Materials Project"}, {"formula": "MgAu3", "space_group": "Cmcm", "share_of_atoms": 0.37, "formation_energy_eV_per_atom": -0.408, "structure_is_from": "the Materials Project"}, {"formula": "Mg2Au3", "space_group": "I4/mmm", "share_of_atoms": 0.185, "formation_energy_eV_per_atom": -0.533, "structure_is_from": "Alexandria"}], "energy_above_that_mixture_meV_per_atom": 14}, "notes_on_the_results": {"notes": ["The relaxed crystal is itself among the listed phases, one from Alexandria.", "No lower state came from starting with parallel spins."]}, "run_times": {"relaxation_and_ground_state": ["The learned potential PET-MAD, first guess at the structure, which DFT may not use (6 atoms): 11 s on 4 vCPUs (AMD EPYC).", "r²SCAN single point, 5 runs (6 atoms): from 5 s (288 k-points, light settings) to 15 s (864 k-points) on 4 vCPUs (Intel Xeon 6975P-C), summing to 52 s.", "r²SCAN relaxation, 2 runs (6 atoms): 32 s (378 k-points, 5 steps) and 37 s (864 k-points, 7 steps) on 4 vCPUs (Intel Xeon).", "r²SCAN single point with band energies (6 atoms, 400 k-points, bands at 318 k-points): 5 s on 16 vCPUs (AMD EPYC).", "r²SCAN single point with density of states (6 atoms, 192 k-points, 1,536-point k-mesh for the density of states): 10 s on 4 vCPUs (Intel Xeon 6975P-C).", "r²SCAN+SOC single point with density of states (6 atoms, 192 k-points, 1,536-point k-mesh for the density of states): 16 s on 16 vCPUs (AMD EPYC).", "Together these used 15 vCPU-minutes."]}}